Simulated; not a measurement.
{"formula": "Ni21SnB20", "space_group": "Pm-3m", "property": "orbital make-up of the electronic states", "method": {"name": "r²SCAN, with Löwdin's projections of the states", "program": "our DFT code", "known_error": "In our tests on 61 crystals, our DFT code and VASP agreed within 0.05 eV on a centre and 1 point on a share nine times in ten, but another choice of orbitals often changes a share by 10 to 60% of itself, and typically moves a centre by 0.1 eV, or by 0.3 for an early metal's d and 0.7 for a metal's p."}, "notes": ["Our DFT code projects the states on free atoms' orbitals, made orthogonal by Löwdin's method, and our own script averages over energy, so counts and shares are approximate.", "A shell's centre is the mean energy of the middle 80% of its filled states, over all its element's atoms, and its marks are the means around their 10% and 90% points. Its count includes its share of the bonds, so a formally empty shell has one too.", "Energies are from the Fermi level, and states are counted down to −12 eV, or −17 for Sn 5s, Sn 5p and B 2p. A shell may have gaps between its marks, so its centre is a mean and needn't be a level. Weight in a distant band can pull a mark far out, and the centre too.", "Densities of states are of both spins, and are converged to about 5%, except beside narrow peaks and in dips. Those at the Fermi level are averaged over about 0.1 eV, so beside a steep edge they take in its tail.", "The rest of the states lies in shells that aren't named, such as most elements' outer s, or in no orbital, as between the atoms. Most metals' empty p shells aren't projected on, so their neighbours' counts and shares take in part of that weight.", "These states are calculated without spin–orbit coupling, which would split Sn 5p.", "The remaining notes are on the crystal's structure and ground state.", "r²SCAN puts grey tin, the reference for Sn, about 0.1 eV per atom too far below white tin, the metal (against the real difference in Mehl et al., arXiv:2010.07168). So a metal's formation energy can be about 0.1 eV too high for each Sn atom, as our fit to measured intermetallics also finds, with a wide scatter. That changes its energy above the hull only where elemental Sn is a competing phase."], "values": {"filled_shells": {"Ni 3d": {"electrons_per_atom": 8.8, "centre_eV": -2.26, "lower_mark_eV": -4.7, "upper_mark_eV": -0.7}, "Sn 5s": {"electrons_per_atom": 1.8, "centre_eV": -6.86, "lower_mark_eV": -8.8, "upper_mark_eV": -0.5}, "Sn 5p": {"electrons_per_atom": 2.5, "centre_eV": -3.57, "lower_mark_eV": -5.5, "upper_mark_eV": -2.1}, "B 2p": {"electrons_per_atom": 2.8, "centre_eV": -5.96, "lower_mark_eV": -10.6, "upper_mark_eV": -1.9}}, "states_at_the_fermi_level_per_eV_per_atom": 0.49, "mean_states_per_eV_per_atom_in_ranges_from_the_fermi_level": {"−1.5 to 0 eV": 1.12, "−0.3 to 0 eV": 0.78, "0 to 0.3 eV": 0.29, "0 to 1.5 eV": 0.22}, "shares_at_the_fermi_level_percent": {"Ni 3d": 74, "B 2p": 20, "Sn 5s": 2, "the rest": 4}, "states_at_the_fermi_level_per_eV_per_atom_of_its_element": {"Ni 3d": 0.72, "Sn 5s": 0.35, "Sn 5p": 0.026, "B 2p": 0.21}}, "structure": {"cell": {"a": 7.129}, "sites": [["Ni", "3c", 0, 0.5, 0.5], ["Ni", "6e", 0.265, 0, 0], ["Ni", "12j", 0.5, 0.2069, 0.2069], ["Sn", "1b", 0.5, 0.5, 0.5], ["B", "8g", 0.2074, 0.2074, 0.2074], ["B", "12i", 0, 0.3014, 0.3014]], "relaxed_in": "r²SCAN", "starting_structure": "a measured one from the Crystallography Open Database"}, "ground_state": {"method": "r²SCAN", "program": "our DFT code", "energy_above_hull_meV_per_atom": 14, "magnetic_order": "none"}, "notes_on_the_results": {"notes": ["Within 1.5 eV of the Fermi level the density of states, per eV and atom and averaged over about 0.1 eV, is highest (2.02) at −1.30 eV. It stays above half of that from −2.08 to −1.02 eV, which reaches beyond those 1.5 eV. Within 1.5 eV of the Fermi level it is lowest (0.12) at +0.60 eV."]}, "run_times": {"this_property": ["Our DFT code, r²SCAN single point with density of states (42 atoms, 5×5×5 k-mesh, 9×9×9 k-mesh for the density of states): 38 s on 16 vCPUs (AMD EPYC)."]}}